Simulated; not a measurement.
{"formula": "LiCaMnF6", "space_group": "C2/c", "property": "effective masses", "method": {"name": "r²SCAN+U without spin–orbit coupling or phonons, as the bare bands' conductivity masses, averaged over each edge's carriers at 300 K", "program": "The DFT code and BoltzTraP2 26.3.1"}, "notes": ["A carrier's mass is the harmonic mean over directions.", "The distance to the next band is the least at one k-point, among the states within 0.1 eV of the edge.", "A density-of-states mass is that of one band with both spins which would hold as many carriers.", "The moments are held in their order, which a real crystal may have lost at 300 K. Another order, even of nearly the same energy, can halve or double a heavy mass.", "Values are capped at 50 mₑ. A heavier mass is only rough, and the interpolation's noise can make it far too light.", "These masses can depend strongly on the U, and with the same U two codes differed by a quarter in one of our tests. Real carriers in such a crystal may hop as small polarons, which are left out.", "Coordinates of k are in the reciprocal axes of the conventional cell.", "The remaining notes are on the crystal's structure and ground state.", "In our tests on five chlorides and bromides, the gap in r²SCAN with a U was up to 1.5 eV too narrow. We have tested no fluoride, whose gap may be several eV too narrow.", "r²SCAN+U can choose the wrong magnetic order, or give one to a crystal that really has none.", "With a U, an order of the d orbitals can distort a crystal far more than it really does."], "caution": "Some of these results are doubtful; see the notes after them.", "values": {"electron_mass_mₑ": 27, "electron_masses_by_direction_mₑ": {"at 28° from the normal to the bc plane": 14, "along [10−1]": 38, "along b": "over 50"}, "electron_density_of_states_mass_mₑ": 13, "effective_density_of_conduction_states_at_300_K_per_cm3": 1.2e+21, "conduction_bottom_at": "zone-boundary point k = (0.5, 0.5, 0)", "distance_to_the_next_conduction_band_of_its_spin_eV": 0.0, "distance_to_the_conduction_bottom_of_the_other_spin_eV": 2.17, "hole_mass_mₑ": 15, "hole_masses_by_direction_mₑ": {"along b": 10, "at 5° from [10−1]": 12, "at 31° from [101]": "over 50"}, "hole_density_of_states_mass_mₑ": 6.9, "effective_density_of_valence_states_at_300_K_per_cm3": 4.5e+20, "valence_top_at": "Γ", "distance_to_the_next_valence_band_of_its_spin_eV": 0.0, "distance_to_the_valence_top_of_the_other_spin_eV": 2.43}, "structure": {"cell": {"a": 4.999, "b": 9.074, "c": 9.804, "beta": 91.43}, "sites": [["Li", "4e", 0, 0.3482, 0.25], ["Ca", "4a", 0, 0, 0], ["Mn", "4e", 0, 0.6714, 0.25], ["F", "8f", 0.1486, 0.4926, 0.6396], ["F", "8f", 0.1745, 0.1765, 0.6377], ["F", "8f", 0.1961, 0.177, 0.1416]], "relaxed_in": "r²SCAN+U (U = 1.7 eV on Mn)", "starting_structure": "a calculated one from the Open Quantum Materials Database"}, "ground_state": {"method": "r²SCAN+U", "program": "dft", "energy_above_hull_meV_per_atom": 23, "magnetic_order": "ferromagnetic", "kind_of_order_is_decided_in_this_method": false}, "notes_on_the_results": {"notes": ["Electrons, whose edge lies at the zone-boundary point k = (0.5, 0.5, 0): 14.2 mₑ at 28° from the normal to the bc plane, 38.4 along [10−1] and 66 along b, with a harmonic mean of 26.8. Their density-of-states mass, that of one band with both spins which would hold as many carriers as all their valleys do, is 13.0 mₑ. At the edge's own wavevector, the next band of its spin lies 0.09 eV higher. Among the states within 0.1 eV of the edge, that vertical distance falls to zero. The other spin's edge lies about 2.17 eV higher.", "Holes, whose edge lies at Γ: 10.3 mₑ along b, 11.8 at 5° from [10−1] and 52 at 31° from [101], with a harmonic mean of 14.9. Their density-of-states mass, that of one band with both spins which would hold as many carriers as all their valleys do, is 6.90 mₑ. At the edge's own wavevector, the next band of its spin lies 0.13 eV lower. Among the states within 0.1 eV of the edge, that vertical distance falls to zero. The other spin's edge lies about 2.43 eV lower.", "The gap of these bands, 1.67 eV, is well under HSE06's, 3.43, but HSE06 can overstate the gaps of such compounds, so either may be the nearer.", "The remaining notes are on the crystal's structure and ground state.", "The crystal's relaxation began in space group P-31c with 18 atoms in the primitive cell, and didn't keep that symmetry.", "The magnetic order is undecided, since the lowest states are too close to rank with confidence.", "The gap depends on the order: in r²SCAN+U and on the same k-points, another state, with opposed spins and no net moment, has a gap that is 0.09 eV wider."], "on_the_method": {"known_error": "We have no test on magnets or on bands as narrow as its electrons' and holes', whose masses depend strongly on the functional and the U, and whose real carriers often hop as small polarons."}}, "run_times": {"this_property": ["r²SCAN+U single point with band energies, 5 runs (18 atoms, 160 k-points, spin-polarised): from 14 s (bands at 12 k-points) to 50 s (bands at 320 k-points) on 16 vCPUs (Intel Xeon), summing to 3.0 min.", "BoltzTraP2, band interpolation and Boltzmann transport (18 atoms, 4 bands, 299 irreducible k-points): 4 s on 4 vCPUs (AMD EPYC).", "Together these used 49 vCPU-minutes."]}}